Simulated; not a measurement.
{"formula": "AgV(SO4)2", "space_group": "R-3", "property": "orbital make-up of the electronic states", "method": {"name": "r²SCAN+U (U = 1 eV on V), with Löwdin's projections of the states", "program": "our DFT code", "known_error": "In our tests on eleven compounds of Cr to Ni, VASP's U, which acts on other orbitals than our DFT code's, gave the d states 1 to 9 points more of the valence edge, in one made the lowest empty state another band's, and moved the d states' centre up by up to 0.4 eV and the anion's p down by up to 0.6 in the five where those were compared, while another choice of orbitals often changes a share by 10 to 60% of itself."}, "notes": ["Our DFT code projects the states on free atoms' orbitals, made orthogonal by Löwdin's method, and our own script averages over energy, so counts and shares are approximate.", "A shell's centre is the mean energy of the middle 80% of its filled states, over all its element's atoms, and its marks are the means around their 10% and 90% points. Its count includes its share of the bonds, so a formally empty shell has one too.", "What a shell has below the lowest energy that is counted, as in the 2s bands of N, O and F, is left out, so its count can be short.", "Energies are from the valence-band top, and states are counted down to −12 eV. A shell may have gaps between its marks, so its centre is a mean and needn't be a level. Weight in a distant band can pull a mark far out, and the centre too.", "The U lowers the filled states of the shell that it acts on and raises the empty ones, so these figures depend on its size.", "The shares of the highest filled and the lowest empty state are means over any states that are degenerate with them. Those within 0.3 eV can differ, since a flatter band nearby can outweigh that state.", "The rest of the states lies in shells that aren't named, such as most elements' outer s, or in no orbital, as between the atoms. Most metals' empty p shells aren't projected on, so their neighbours' counts and shares take in part of that weight.", "The remaining notes are on the crystal's structure and ground state.", "In our tests on oxides, the gap in r²SCAN with a U missed measured ones by 0.5 eV on average, and was about as often too wide as too narrow.", "r²SCAN+U can choose the wrong magnetic order, or give one to a crystal that really has none."], "caution": "The crystal's structure or ground state is in some doubt; see the notes after the results.", "structure": {"cell": {"a": 4.747, "c": 21.765}, "sites": [["Ag", "3a", 0, 0, 0], ["V", "3b", 0, 0, 0.5], ["S", "6c", 0, 0, 0.2451], ["O", "6c", 0, 0, 0.3118], ["O", "18f", 0.0215, 0.305, 0.2216]], "relaxed_in": "r²SCAN+U (U = 1 eV on V)", "starting_structure": "a calculated one from the Alexandria database"}, "values": {"filled_shells": {"Ag 4d": {"electrons_per_atom": 10.0, "centre_eV": -1.49, "lower_mark_eV": -2.5, "upper_mark_eV": -1.0}, "V 3d": {"electrons_per_atom": 3.1, "centre_eV": -2.13, "lower_mark_eV": -7.5, "upper_mark_eV": -0.1}, "S 3p": {"electrons_per_atom": 1.2, "centre_eV": -7.52, "lower_mark_eV": -8.4, "upper_mark_eV": -4.7}, "O 2p": {"electrons_per_atom": 4.9, "centre_eV": -4.29, "lower_mark_eV": -8.4, "upper_mark_eV": -1.7}}, "shares_within_0.3_eV_of_the_valence_band_top_percent": {"V 3d": 71, "O 2p": 24, "Ag 4d": 2, "S 3p": 1, "the rest": 3}, "shares_within_0.3_eV_of_the_conduction_band_bottom_percent": {"V 3d": 84, "O 2p": 13, "S 3p": 1, "the rest": 2}, "shares_of_the_highest_filled_state_percent": {"V 3d": 68, "O 2p": 28, "Ag 4d": 1, "the rest": 2}, "shares_of_the_lowest_empty_state_percent": {"V 3d": 86, "O 2p": 9, "S 3p": 2, "the rest": 3}, "other_spins_edge_below_the_valence_band_top_eV": 0.81, "other_spins_edge_above_the_conduction_band_bottom_eV": 1.27, "top_and_bottom_have_opposite_spins": false}, "ground_state": {"method": "r²SCAN+U", "program": "our DFT code", "energy_above_hull_meV_per_atom": 7, "magnetic_order": "ferromagnetic", "kind_of_order_is_decided_in_this_method": false}, "notes_on_the_results": {"notes": ["The remaining notes are on the crystal's structure and ground state.", "The crystal lies 7 meV per atom above another structure of this formula, one from the Materials Project in space group C2/m.", "The magnetic order is undecided, since the lowest states are too close to rank with confidence.", "The electrons with a U may settle in several states, and this is the lowest that a search found in this cell."]}, "run_times": {"this_property": ["Our DFT code, r²SCAN+U single point with density of states (12 atoms, 6×6×6 k-mesh, 14×14×14 k-mesh for the density of states, spin-polarised): 40 s on 16 vCPUs (AMD EPYC)."]}}